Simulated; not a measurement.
{"formula": "CoPt5", "space_group": "C2/m", "property": "magnetic moments under pressure", "method": {"name": "r²SCAN, from cells of slightly less and more volume with the shape and atoms relaxed, at 0 K", "program": "dft", "known_error": "In our tests of r²SCAN on three strongly magnetic metals, the net moment's fall with pressure was within 12% of the measured one in two of them, but three times too small in YFe₂, and in 29 crystals whose d ln m/d ln V was 1 or more, another meta-GGA found no magnetic order in half, and typically differed by a factor of two in the rest."}, "notes": ["The values leave out spin–orbit coupling.", "The remaining notes are on the crystal's structure and ground state.", "r²SCAN puts the magnetic metals Cr, Fe and Co too low in energy beside many of their compounds, so one that has been made can seem unstable, most of all where that element is among its competing phases.", "r²SCAN can give a metal moments that are too large, or that the real one lacks, and can choose the wrong order."], "values": {"log_moment_slope_with_log_volume": 0.45, "hydrostatic_bulk_modulus_GPa": 249}, "structure": {"cell": {"a": 12.019, "b": 2.758, "c": 5.509, "beta": 103.44}, "sites": [["Co", "2a", 0, 0, 0], ["Pt", "2c", 0, 0, 0.5], ["Pt", "4i", 0.3357, 0, 0.1648], ["Pt", "4i", 0.3397, 0, 0.6752]], "relaxed_in": "r²SCAN", "starting_structure": "a calculated one from the Alexandria database"}, "ground_state": {"method": "r²SCAN", "program": "dft", "energy_above_hull_meV_per_atom": 12, "magnetic_order": "ferromagnetic"}, "notes_on_the_results": {"notes": ["With 2% less and more volume (steps of 0.02 in ln V), and the shape and atoms relaxed, in the same magnetic order, the pressure changes by +5.25 and −4.71 GPa, which is a bulk modulus of 249 GPa. Each 1% of volume changes a by 0.36%, b by 0.32% and c by 0.32%, and the angles too.", "The integral of the spin density's size, which is 0.73 μB per atom, changes by −0.94% when squeezed and by +0.86% when stretched, so d ln m/d ln V is 0.45. The net moment changes by −0.036 and +0.034 μB per formula unit."]}, "run_times": {"this_property": ["r²SCAN relaxation in a fixed cell, 9 runs (6 atoms, 972 k-points, spin-polarised): from 25 s (1 step) to 44 s (3 steps) on 16 vCPUs (AMD EPYC), summing to 4.8 min."]}}